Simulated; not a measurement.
{"formula": "YVF6", "space_group": "Fm-3m", "property": "effective masses", "method": {"name": "r²SCAN+U without spin–orbit coupling or phonons, as the bare bands' conductivity masses, averaged over each edge's carriers at 300 K", "program": "The DFT code and BoltzTraP2 26.3.1"}, "notes": ["The distance to the next band is the least at one k-point, among the states within 0.1 eV of the edge.", "The masses are averaged over magnetic domains.", "A density-of-states mass is that of one band with both spins which would hold as many carriers.", "The moments are held in their order, which a real crystal may have lost at 300 K. Another order, even of nearly the same energy, can halve or double a heavy mass.", "These masses can depend strongly on the U, and with the same U two codes differed by a quarter in one of our tests. Real carriers in such a crystal may hop as small polarons, which are left out.", "The remaining notes are on the crystal's structure and ground state.", "In our tests on five chlorides and bromides, the gap in r²SCAN with a U was up to 1.5 eV too narrow. We have tested no fluoride, whose gap may be several eV too narrow.", "r²SCAN+U can choose the wrong magnetic order, or give one to a crystal that really has none."], "caution": "Some of these results are doubtful; see the notes after them.", "structure": {"cell": {"a": 8.222}, "sites": [["Y", "4a", 0, 0, 0], ["V", "4b", 0.5, 0.5, 0.5], ["F", "24e", 0.2641, 0, 0]], "relaxed_in": "r²SCAN+U (U = 1 eV on V)", "starting_structure": "a calculated one from the Open Quantum Materials Database"}, "values": {"electron_mass_mₑ": 5.9, "electron_density_of_states_mass_mₑ": 2.9, "effective_density_of_conduction_states_at_300_K_per_cm3": 1.3e+20, "conduction_bottom_at": "Γ", "distance_to_the_next_conduction_band_of_its_spin_eV": 2.07, "distance_to_the_conduction_bottom_of_the_other_spin_eV": 1.21, "hole_mass_mₑ": 16, "hole_density_of_states_mass_mₑ": 15, "effective_density_of_valence_states_at_300_K_per_cm3": 1.5e+21, "valence_top_at": "X", "distance_to_the_next_valence_band_of_its_spin_eV": 0.0, "distance_to_the_valence_top_of_the_other_spin_eV": "over 3"}, "ground_state": {"method": "r²SCAN+U", "program": "dft", "energy_above_hull_meV_per_atom": 53, "magnetic_order": "ferromagnetic", "kind_of_order_is_decided_in_this_method": false}, "notes_on_the_results": {"notes": ["Holes, whose edge lies at X: 16.4 mₑ in all directions. Their density-of-states mass, that of one band with both spins which would hold as many carriers as all their valleys do, is 15.3 mₑ. At the edge's own wavevector, the next band of its spin lies 0.18 eV lower. Among the states within 0.1 eV of the edge, that vertical distance falls to zero. The other spin's edge lies about 3.41 eV lower.", "The gap of these bands, 1.71 eV, is well under HSE06's, 3.53, but HSE06 can overstate the gaps of such compounds, so either may be the nearer.", "The remaining notes are on the crystal's structure and ground state.", "The magnetic order is undecided, since the lowest states are too close to rank with confidence.", "The gap depends on the order: in r²SCAN+U and on the same k-points, another state, with opposed spins and no net moment, has a gap that is 0.12 eV wider."], "on_the_method": {"known_error": "We have no test on magnets or on bands as narrow as its electrons' and holes', whose masses depend strongly on the functional and the U, and whose real carriers often hop as small polarons."}}, "run_times": {"this_property": ["r²SCAN+U single point with band energies, 4 runs (8 atoms, 400 k-points, spin-polarised): from 7 s (bands at 44 k-points) to 17 s (bands at 320 k-points) on 16 vCPUs (AMD EPYC), summing to 53 s.", "BoltzTraP2, band interpolation and Boltzmann transport (8 atoms, 3 bands, 273 irreducible k-points): 5 s on 4 vCPUs (Intel Xeon).", "Together these used 14 vCPU-minutes."]}}